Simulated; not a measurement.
{"formula": "Pd2Sn3", "space_group": "P6_3/mmc", "property": "relaxed structure and formation energy", "method": {"name": "r²SCAN", "program": "dft", "known_error": "On alloys and other crystals with few anions or none in our tests, it missed measured formation enthalpies by 0.05 eV per atom and volumes by 1.5% on average. Its competing phases and elements may have used any of our builds. Put on one zero, their energies agreed within 0.13 meV per atom in nine of ten, but about one magnetic run in fifty ended in another state."}, "notes": ["A learned potential took the relaxation's first steps, and DFT finished it. No distortion of lower symmetry was looked for, except any that an order of spins or orbitals brings, so the crystal may be unstable against one.", "The values with spin–orbit coupling rest on a further run, with no atom moved. All the others leave it out.", "The hull is built from a list of measured and predicted phases of these elements, in the same method. Most of those were relaxed by a learned potential and then loosely by DFT, which in a few left the potential's cell as it was.", "In our tests the cohesive energies of 22 transition metals missed by 0.4 eV per atom on average, and a compound carries its elements' errors in proportion.", "The states at the Fermi level are averaged over about 0.1 eV.", "A label such as Sn1 counts that element's sites, in the structure's order.", "The formation energy is relative to fcc Pd (ferromagnetic in r²SCAN, unlike the real metal; the moments lower that metal by about 10 meV per Pd atom) and grey Sn.", "Our list of phases has no other structure of this formula, so none was compared.", "r²SCAN puts grey tin, the reference for Sn, about 0.1 eV per atom too far below white tin, the metal (against the real difference in Mehl et al., arXiv:2010.07168). So a metal's formation energy can be about 0.1 eV too high for each Sn atom, as our fit to measured intermetallics also finds, with a wide scatter. That changes its energy above the hull only where elemental Sn is a competing phase."], "structure": {"cell": {"a": 4.352, "c": 13.109}, "sites": [["Pd", "4f", "1/3", "2/3", 0.1448], ["Sn", "2b", 0, 0, 0.25], ["Sn", "4f", "1/3", "2/3", 0.5693]], "relaxed_in": "r²SCAN", "before_relaxation": {"source": "a calculated one from the Alexandria database", "space_group": "P6_3/mmc", "cell": {"a": 4.398, "c": 13.218}, "sites": [["Pd", "4f", "1/3", "2/3", 0.1444], ["Sn", "2b", 0, 0, 0.25], ["Sn", "4f", "1/3", "2/3", 0.5701]]}}, "values": {"formation_energy_eV_per_atom": -0.401, "energy_above_hull_meV_per_atom": 3, "cohesive_energy_eV_per_atom": 4.0, "band_gap_eV": 0.0, "states_at_fermi_level_per_eV_per_atom": 0.3, "unenhanced_sommerfeld_coefficient_mJ_per_K2_per_mol_of_atoms": 0.7, "density_g_per_cm3": 8.79, "volume_Å3_per_atom": 21.5, "magnetic_order": "none", "formation_energy_with_spin_orbit_eV_per_atom": -0.395, "band_gap_with_spin_orbit_eV": 0.0, "states_at_fermi_level_with_spin_orbit_per_eV_per_atom": 0.3, "dimensions_of_bonding": 3, "is_polar": false, "nearest_neighbours_Å": {"Pd–Sn": 2.7}, "neighbours": {"Pd": "7 Sn (3 at 2.70, 1 at 2.81 and 3 at 2.87 Å) and 1 Pd at 2.76 Å", "Sn1": "6 Pd at 2.87 Å and 6 Sn at 3.45 Å", "Sn2": "4 Pd (3 at 2.70 and 1 at 2.81 Å) and 6 Sn (3 at 3.10 and 3 at 3.45 Å)"}, "lowest_mixture_of_other_formulas": [{"formula": "PdSn2", "space_group": "Fm-3m", "share_of_atoms": 0.6, "formation_energy_eV_per_atom": -0.338, "structure_is_by_analogy": true}, {"formula": "PdSn", "space_group": "Pnma", "share_of_atoms": 0.4, "formation_energy_eV_per_atom": -0.503, "structure_is_from": "the Materials Project"}], "energy_above_that_mixture_meV_per_atom": 3}, "notes_on_the_results": {"notes": ["The PdSn₂ in the mixture lies 7 meV per atom below a measured form, which is in space group I4_1/acd (COD 1536200).", "The relaxed crystal is itself among the listed phases, one built by analogy with a form of Pt₂Sn₃.", "No lower state came from starting with parallel spins."]}, "run_times": {"relaxation_and_ground_state": ["The learned potential PET-MAD, first guess at the structure, which DFT may not use (10 atoms): 19 s on 4 vCPUs (AMD EPYC).", "r²SCAN single point, 5 runs (10 atoms): from 3 s (192 k-points, light settings) to 11 s (576 k-points) on 4 vCPUs, summing to 36 s.", "r²SCAN relaxation (10 atoms, 243 k-points, 4 steps): 13 s on 4 vCPUs (Intel Xeon 6975P-C).", "r²SCAN relaxation (10 atoms, 576 k-points, 4 steps): 8 s on 16 vCPUs (AMD EPYC).", "r²SCAN single point with band energies (10 atoms, 243 k-points, bands at 101 k-points): 19 s on 4 vCPUs (Intel Xeon 6975P-C).", "r²SCAN single point with density of states (10 atoms, 147 k-points, 1,176-point k-mesh for the density of states): 11 s on 4 vCPUs (Intel Xeon 6975P-C).", "r²SCAN+SOC single point with density of states (10 atoms, 147 k-points, 1,176-point k-mesh for the density of states): 45 s on 4 vCPUs (Intel Xeon 6975P-C).", "Together these used 12 vCPU-minutes."]}}